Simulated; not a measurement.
{"formula": "GeOSe", "space_group": "I2_12_12_1", "property": "band gap", "method": {"name": "HSE06, without phonons or spin–orbit coupling, but for the values that name the coupling", "program": "dft", "known_error": "In our tests on 150 semiconductors to which it gave 1 to 4 eV, HSE06 missed the measured gap by 0.3 eV on average, and was up to about 1 eV too narrow in ionic ones."}, "notes": ["Coordinates of k are in the reciprocal axes of the conventional cell."], "values": {"band_gap_eV": 2.51, "gap_type": "indirect", "valence_top_at": "zone-boundary point k = (0, 0, 1)", "conduction_bottom_at": "Γ", "least_direct_gap_eV": 3.17, "least_direct_gap_at": "Γ", "band_gap_with_spin_orbit_eV": 2.51}, "structure": {"cell": {"a": 4.954, "b": 6.186, "c": 8.717}, "sites": [["Ge", "4c", 0, 0.25, 0.1164], ["O", "4b", 0.25, 0.3751, 0], ["Se", "4a", 0.2657, 0, 0.25]], "relaxed_in": "r²SCAN", "starting_structure": "a calculated one from the Alexandria database"}, "ground_state": {"method": "r²SCAN", "program": "dft", "energy_above_hull_meV_per_atom": 123, "band_gap_eV": 1.86, "magnetic_order": "none"}, "notes_on_the_results": {"notes": ["Spin–orbit coupling doesn't change the gap in r²SCAN on this structure, and so is taken not to change HSE06's.", "The remaining notes are on the crystal's structure and ground state.", "Another structure of this formula, one from Alexandria in space group P2_1/c, whose strongest bonds, judged by their lengths, form layers, lies 50 meV per atom below the crystal."]}, "run_times": {"this_property": ["HSE06 single point with band energies (6 atoms, 75 k-points, bands at 2 k-points): 6 s on 16 vCPUs (AMD EPYC).", "r²SCAN+SOC single point with band energies (6 atoms, 72 k-points, with a search for the band edges over many further k-points): 6 s on 16 vCPUs (AMD EPYC).", "Together these used 3.2 vCPU-minutes.", "Of these, the runs added for a study of the band edges with spin–orbit coupling (methods run: r²SCAN+SOC) used 96 vCPU-seconds.", "A calculation may also rest on runs that weren't added for it."]}}